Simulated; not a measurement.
{"formula": "Sr6P3F", "space_group": "Cmc2_1", "property": "magnetic ground state among collinear orders", "method": {"name": "r²SCAN+rVV10", "program": "dft", "known_error": "On metals with no moment on V to Ni or in an f shell in our tests, it told rightly whether a magnet has a net moment or is an antiferromagnet in 4 of 7, gave moments to 7 of 18 that have no magnetic order, and made weak magnets' moments several times too large. Its competing phases and elements may have used any of our builds. Put on one zero, their energies agreed within 0.13 meV per atom in nine of ten, but about one magnetic run in fifty ended in another state."}, "notes": ["The moments are spins alone, and a site's is that within a sphere whose radius is about 0.4 of its atom's shortest bond.", "A label such as Sr3 counts that element's sites, in the structure's order.", "The polarisation is averaged over about 0.1 eV.", "r²SCAN+rVV10 can give a metal moments that are too large, or that the real one lacks, and can choose the wrong order."], "caution": "Some of these results are doubtful; see the notes after them.", "structure": {"cell": {"a": 11.817, "b": 14.739, "c": 7.155}, "sites": [["Sr", "4a", 0, 0.041, -0.0035], ["Sr", "4a", 0, 0.2213, 0.5], ["Sr", "8b", 0.1601, 0.2698, 0.0145], ["Sr", "8b", 0.1625, 0.4786, 0.5179], ["P", "4a", 0, 0.3878, 0.2371], ["P", "8b", 0.1758, 0.1077, 0.294], ["F", "4a", 0, 0.1928, 0.8528]], "relaxed_in": "r²SCAN+rVV10", "starting_structure": "a calculated one from the Alexandria database"}, "values": {"magnetic_order": "ferromagnetic", "kind_of_order_is_decided_in_this_method": false, "net_moment_μB_per_formula_unit": 1.8, "magnetisation_T": 0.067, "site_moments_μB": {"Sr3": 0.04, "Sr4": 0.05}, "spin_polarisation_at_fermi_level_percent": 72, "list_of_orders": [{"order": "parallel spins", "energy_meV_per_magnetic_atom": 0}, {"order": "no moments", "energy_meV_per_magnetic_atom": 26}]}, "ground_state": {"method": "r²SCAN+rVV10", "program": "dft", "energy_above_hull_meV_per_atom": 103}, "notes_on_the_results": {"notes": ["By their coarse meshes of k-points, the list's energies can be several meV off.", "The magnetic order is undecided, since the lowest states are too close to rank with confidence. One of them has a net moment of 0.7 μB per formula unit, and the values are for another.", "No state is clearly lower than this one, of those found from eight collinear starts. The list's distances and energies, per magnetic atom, are from rougher runs with fewer k-points, on the structure relaxed from parallel spins. With the two compared states relaxed and with the full k-points, the best other state lies 25 meV per magnetic atom higher. Most of the moment lies outside the spheres of the atoms that count as magnetic, so these energies aren't couplings between those atoms' spins. One rougher run, whose opposed spins are slight within the atomic spheres, ended 0.8 meV per magnetic atom above parallel spins, and isn't counted among the other states. So parallel spins may lead by less or not at all. The atoms that count as magnetic here are 5/6 of the Sr and 2/3 of the P."]}}